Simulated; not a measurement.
{"formula": "Rb3Bi2PuS6", "space_group": "C2/m", "property": "magnetic ordering temperature, exchange couplings and magnons", "method": {"name": "r²SCAN+rVV10 fit to collinear orders' energies, with a classical Monte Carlo", "program": "The DFT code and UppASD 6.0.2", "known_error": "Our tests had too few crystals with such spins to give its error."}, "notes": ["These values belong to the calculated collinear order, which may well not be the real one, and another order would have others.", "The couplings are from the energies of collinear orders, with the relaxed crystal held. 10 runs were made, in cells of up to 24 atoms. The k-meshes have 16 to 20 points.", "The Curie–Weiss temperature is much rougher than an ordering temperature, and can have the wrong sign where couplings compete.", "With the same couplings, quantum spins S would have mean-field and Curie–Weiss temperatures (S + 1)/S times as large as these classical ones.", "The remaining notes are on the crystal's structure and ground state.", "A partly filled 5f shell has several states in r²SCAN, and a calculation can end in one that is up to 0.1 eV per atom above the lowest, with another gap and another ranking of the magnetic orders.", "r²SCAN puts the filled 5f levels of plutonium too high and the empty ones too low, so the real gap may be much wider than r²SCAN's.", "The ground state's two gaps alone don't show whether spin–orbit coupling has inverted the bands.", "With spin–orbit coupling a gap in r²SCAN+rVV10 is usually too narrow, unless the bands are inverted, so it needn't be nearer the real one than the gap without.", "r²SCAN+rVV10 can choose the wrong magnetic order, or give one to a crystal that really has none."], "caution": "Some of these results are doubtful; see the notes after them.", "structure": {"cell": {"a": 7.202, "b": 12.442, "c": 7.979, "beta": 107.58}, "sites": [["Rb", "2a", 0, 0, 0], ["Rb", "4g", 0, 0.3312, 0], ["Bi", "4h", 0, 0.1665, 0.5], ["Pu", "2d", 0, 0.5, 0.5], ["S", "4i", 0.2354, 0, 0.702], ["S", "8j", 0.2322, 0.3348, 0.6995]], "relaxed_in": "r²SCAN+rVV10", "starting_structure": "a calculated one from the Alexandria database"}, "values": {"neel_temperature_K": null}, "ground_state": {"method": "r²SCAN+rVV10", "program": "dft", "energy_above_hull_meV_per_atom": 0, "magnetic_order": "antiferromagnetic"}, "notes_on_the_results": {"notes": ["Because of the f moments of Pu, none of the figures below is given as a value.", "They are fitted to E = −Σ J e·e over pairs of unit vectors, so a positive J favours parallel spins. There are 4 couplings, out to 9.0 Å, which take in those of longer bonds. The fit misses the energies by 0.02 meV per spin, where those energies span 28 meV per spin. The spins are Pu 5.0 μB, by the orders' net moments. Spin–orbit coupling is left out, and the functional describes the f moments of Pu badly, so what follows may be far from the truth.", "The chief couplings in meV, each with the first atom's number of such neighbours and how their spins lie: Pu–Pu −6.90 (4 at 7.19 Å, opposed), +5.37 (2 at 7.19 Å, parallel), −1.37 (2 at 7.98 Å, parallel), +1.35 (2 at 8.99 Å, parallel).", "All of one atom's couplings add up to: Pu +38.3 meV. In such a sum each counts as positive where it favours this order. In the model, parallel spins lie 28 meV per spin above this order, with the structure held.", "Cooled in UppASD, the model ends in a spiral or canted state, 0.03 meV per spin below this order. That gain is 0.2% of the cooled state's energy. In that state the Pu–Pu pairs at 7.98 Å that are parallel in this order have a mean cosine of −0.98, and the Pu–Pu pairs at 8.99 Å that are parallel in this order have a mean cosine of −0.98. The gain is under twice what the fit misses its own energies by, so it doesn't show which state is really lower.", "In a classical Monte Carlo (UppASD) the cooled state orders at 83 K, against 148 K in mean field. That state isn't the collinear order that was calculated. In one direction the order has next to no stiffness, so the Monte Carlo's figure depends much on the shape of the sample that was simulated, and isn't given as a value. The Curie–Weiss temperature is −65 K for these classical spins.", "The remaining notes are on the crystal's structure and ground state.", "The ground state's moments on plutonium are the spins alone, without the orbital moments that spin–orbit coupling brings. The real moments on plutonium, and their order, may be quite different, or they may vanish."]}, "run_times": {"this_property": ["r²SCAN+rVV10 single point, 10 runs (24 atoms, spin-polarised): from 58 s (16 k-points) to 8.0 min (18 k-points) on 16 vCPUs (Intel Xeon), summing to 33 min.", "UppASD, classical Heisenberg Monte Carlo temperature scan with the model's ground state (2 spins and 10 couplings per cell, supercells of some thousands of spins): 70 s on 16 vCPUs (AMD EPYC).", "Together these used 9.0 vCPU-hours."]}}